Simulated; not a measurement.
{"formula": "CuRhF6", "space_group": "P-31c", "property": "effective masses", "method": {"name": "r²SCAN without spin–orbit coupling or phonons, as the bare bands' conductivity masses, averaged over each edge's carriers at 300 K", "program": "The DFT code and BoltzTraP2 26.3.1"}, "notes": ["A carrier's mass is the harmonic mean over directions.", "The distance to the next band is the least at one k-point, among the states within 0.1 eV of the edge.", "A density-of-states mass is that of one band with both spins which would hold as many carriers.", "The moments are held in their order, which a real crystal may have lost at 300 K. Another order, even of nearly the same energy, can halve or double a heavy mass.", "Coordinates of k are in the reciprocal axes of the conventional cell.", "The remaining notes are on the crystal's structure and ground state.", "r²SCAN can choose the wrong magnetic order, or give one to a crystal that really has none."], "caution": "Some of these results are doubtful; see the notes after them.", "values": {"electron_mass_mₑ": 4.0, "electron_masses_by_direction_mₑ": {"in the ab plane": 6.3, "along c": 2.3}, "electron_density_of_states_mass_mₑ": 10, "effective_density_of_conduction_states_at_300_K_per_cm3": 8.4e+20, "conduction_bottom_at": "near k = (0.2, 0.2, 0.37)", "distance_to_the_next_conduction_band_of_its_spin_eV": 0.0, "distance_to_the_conduction_bottom_of_the_other_spin_eV": 1.99, "hole_mass_mₑ": 3.1, "hole_masses_by_direction_mₑ": {"in the ab plane": 5.3, "along c": 1.7}, "hole_density_of_states_mass_mₑ": 3.8, "effective_density_of_valence_states_at_300_K_per_cm3": 1.8e+20, "valence_top_at": "M", "distance_to_the_next_valence_band_of_its_spin_eV": 0.0, "distance_to_the_valence_top_of_the_other_spin_eV": 0.3}, "structure": {"cell": {"a": 4.794, "c": 9.015}, "sites": [["Cu", "2c", "1/3", "2/3", 0.25], ["Rh", "2b", 0, 0, 0], ["F", "12i", 0.0075, 0.3353, 0.1245]], "relaxed_in": "r²SCAN", "starting_structure": "a calculated one from the Alexandria database"}, "ground_state": {"method": "r²SCAN", "program": "dft", "energy_above_hull_meV_per_atom": 9, "magnetic_order": "ferromagnetic"}, "notes_on_the_results": {"notes": ["HSE06 puts the conduction bottom near k = (0.26, −0.13, 0.23), so the electrons' masses may differ from these.", "The gap of these bands, 0.28 eV, is well under HSE06's, 1.10, but HSE06 can overstate the gaps of such compounds, so either may be the nearer.", "The remaining notes are on the crystal's structure and ground state.", "The crystal lies 9 meV per atom above another structure of this formula, one from OQMD in space group R-3.", "Without a U, the gap in r²SCAN of a compound with moments on an open d shell can be several times too narrow.", "The ground state leaves out spin–orbit coupling, which is strong on Rh, and can change or remove the moments, and with them the order and any gap."], "on_the_method": {"known_error": "We have no test on magnets or on bands as narrow as its electrons' and holes', whose masses depend strongly on the functional, and whose real carriers often hop as small polarons."}}, "run_times": {"this_property": ["r²SCAN single point with band energies, 7 runs (16 atoms, 256 k-points, spin-polarised): from 11 s (bands at 1 k-point) to 36 s (bands at 320 k-points) on 16 vCPUs (AMD EPYC), summing to 2.4 min.", "BoltzTraP2, band interpolation and Boltzmann transport (16 atoms, 12 bands, 594 irreducible k-points): 56 s on 4 vCPUs (AMD EPYC).", "Together these used 42 vCPU-minutes."]}}